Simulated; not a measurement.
{"formula": "FeInO3", "space_group": "P6_3/mmc", "property": "Raman spectrum", "method": {"name": "harmonic modes at Γ, from force constants by displacements in r²SCAN+U, and Raman tensors by perturbation theory in PBEsol, with Placzek's formula for a powder's areas at 532 nm and 300 K, off resonance", "program": "The DFT code, with our own scripts for the modes, their symmetries and their areas", "known_error": "In our tests on 11 magnets with a gap, ten of them with a U, half of 62 measured Raman lines were met within 1.2%, and nine in ten within 3.8%."}, "notes": ["Strongest means of largest area. Widths aren't calculated, and a narrow line may stand taller.", "At third order the DFT code takes a magnet only in a GGA without a U, whose gap is usually far too narrow, and the response may then be several times too large. So the lines' areas, the permittivity and any longitudinal frequency are unsettled, and nothing that rests on them counts as a value.", "Only a few kinds of bond are examined in naming a mode's motion, so it may also stretch others.", "The magnetic order has less symmetry than the atoms, and the modes are averaged over its domains, so any splitting that it causes is left out.", "Scattering by magnons is left out.", "The remaining notes are on the crystal's structure and ground state.", "In our tests on oxides, the gap in r²SCAN with a U missed measured ones by 0.5 eV on average, and was about as often too wide as too narrow.", "r²SCAN+U can choose the wrong magnetic order, or give one to a crystal that really has none."], "caution": "Some of these results are doubtful; see the notes after them.", "structure": {"cell": {"a": 3.342, "c": 12.221}, "sites": [["Fe", "2c", "1/3", "2/3", 0.25], ["In", "2a", 0, 0, 0], ["O", "2b", 0, 0, 0.25], ["O", "4f", "1/3", "2/3", 0.0856]], "relaxed_in": "r²SCAN+U (U = 2.5 eV on Fe)", "starting_structure": "a measured one from the Crystallography Open Database"}, "values": {"lines_allowed_by_symmetry": 5, "strongest_line_cm-1": null, "strongest_line_percent_of_area": null, "strongest_line_efficiency_1e-9_per_cm_per_sr": null, "total_efficiency_1e-9_per_cm_per_sr": null, "lines": [{"frequency_cm-1": 104, "symmetry": "E2g", "area_percent_of_strongest": null, "kinetic_energy_and_motion": "Fe 80%, O 20%"}, {"frequency_cm-1": 363, "symmetry": "E2g", "area_percent_of_strongest": null, "kinetic_energy_and_motion": "O 97%"}, {"frequency_cm-1": 367, "symmetry": "E1g", "area_percent_of_strongest": null, "kinetic_energy_and_motion": "O 100%"}, {"frequency_cm-1": 540, "symmetry": "E2g", "area_percent_of_strongest": null, "kinetic_energy_and_motion": "O 83%, Fe 17%; stretches Fe–O"}, {"frequency_cm-1": 614, "symmetry": "A1g", "area_percent_of_strongest": null, "kinetic_energy_and_motion": "O 100%; stretches Fe–O"}], "optical_modes_by_where_symmetry_allows_them": {"Raman": "A1g + E1g + 3E2g", "infrared": "3A2u + 3E1u", "neither Raman nor infrared": "3B1g + 2B2u + 2E2u"}, "mean_electronic_permittivity_in_PBEsol": null}, "ground_state": {"method": "r²SCAN+U", "program": "dft", "energy_above_hull_meV_per_atom": 11, "magnetic_order": "antiferromagnetic"}, "notes_on_the_results": {"notes": ["By the unsettled areas, the line of largest area, at 614 cm⁻¹ and of symmetry A1g, has an efficiency of 28026 × 10⁻⁹ per cm and steradian, and 62% of the area of all the lines. Together, they have 45300 × 10⁻⁹ per cm and steradian.", "In the vibration at 614 cm⁻¹, with the largest move of an atom taken as 0.1 Å, the first-order changes of length include 0.00 to +0.10 Å for Fe–O (1.93 to 2.01 Å long, and changing most at 2.01) and −0.05 Å for In–O (2.19 Å long).", "For the three strongest lines by the unsettled areas, the sites with at least 15% of the kinetic energy are: O2 (100%) in the A1g line at 614 cm⁻¹; O1 (82%) and Fe (17%) in the E2g line at 540 cm⁻¹; O2 (100%) in the E1g line at 367 cm⁻¹. An element's sites are numbered in the structure's order.", "With a least direct gap of only 0.52 eV in PBEsol, the Raman strengths are rough, and in our test a gap of 1.2 eV gave ZnO the wrong strongest line. They grow fast as a gap narrows, so any error in the gap shows in them, and a laser of 2.33 eV that is near the real gap, or above it, gives other strengths, by resonance.", "A separate calculation of its harmonic spectrum, by frozen waves, found no imaginary mode at its own wavevectors.", "The remaining notes are on the crystal's structure and ground state.", "A non-collinear magnetic order, of which none was calculated, is likely to be lower.", "In its magnetic order, a distortion shifts atoms by up to 0.02 Å, which is averaged out in the structure that is given."]}, "run_times": {"this_property": ["r²SCAN+U finite-difference Γ-point phonons with their ground state (40 atoms, 36 k-points, spin-polarised): 32 min on 16 vCPUs (AMD EPYC).", "PBEsol single point (40 atoms, 24 k-points, spin-polarised): 33 s on 4 vCPUs (Intel Xeon).", "PBEsol single point (40 atoms, 80 k-points, spin-polarised): 29 s on 16 vCPUs (Intel Xeon).", "PBEsol DFPT Raman tensors and χ⁽²⁾ with their ground state (40 atoms, 32 k-points, 256-point k-mesh for the field's response in a reduced basis, spin-polarised): 2.1 h on 32 vCPUs (Intel Xeon).", "PBEsol single point with band energies, 2 runs (40 atoms, 80 k-points, spin-polarised): 28 s (bands at 21 k-points) and 41 s (bands at 87 k-points) on 16 vCPUs (Intel Xeon).", "Together these used 75 vCPU-hours."]}}